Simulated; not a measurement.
{"formula": "ScAgZn10", "space_group": "Pmmm", "property": "relaxed structure and formation energy", "method": {"name": "r²SCAN", "program": "dft", "known_error": "On alloys and other crystals with few anions or none in our tests, it missed measured formation enthalpies by 0.05 eV per atom and volumes by 1.5% on average. Its competing phases and elements may have used any of our builds. Put on one zero, their energies agreed within 0.13 meV per atom in nine of ten, but about one magnetic run in fifty ended in another state."}, "notes": ["A learned potential took the relaxation's first steps, and DFT finished it. No distortion of lower symmetry was looked for, except any that an order of spins or orbitals brings, so the crystal may be unstable against one.", "The hull is built from a list of measured and predicted phases of these elements, in the same method. Most of those were relaxed by a learned potential and then loosely by DFT, which in a few left the potential's cell as it was.", "In our tests the cohesive energies of 22 transition metals missed by 0.4 eV per atom on average, and a compound carries its elements' errors in proportion.", "The states at the Fermi level are averaged over about 0.1 eV.", "A label such as Zn1 counts that element's sites, in the structure's order.", "The formation energy is relative to hcp Sc (ferromagnetic in r²SCAN, unlike the real metal; the moments lower that metal by about 40 meV per Sc atom), fcc Ag and hcp Zn.", "Our list of phases has no other structure of this formula, so none was compared."], "values": {"formation_energy_eV_per_atom": -0.098, "energy_above_hull_meV_per_atom": 80, "cohesive_energy_eV_per_atom": 1.9, "band_gap_eV": 0.0, "states_at_fermi_level_per_eV_per_atom": 0.33, "unenhanced_sommerfeld_coefficient_mJ_per_K2_per_mol_of_atoms": 0.79, "density_g_per_cm3": 7.14, "volume_Å3_per_atom": 15.62, "magnetic_order": "none", "dimensions_of_bonding": 3, "is_polar": false, "nearest_neighbours_Å": {"Zn–Zn": 2.43, "Ag–Zn": 2.81, "Sc–Zn": 3.0}, "neighbours": {"Sc": "18 Zn at 3.00 to 3.28 Å", "Ag": "18 Zn (6 at 2.81 to 2.89 and 12 at 3.28 to 3.39 Å)", "Zn1": "8 Zn (4 at 2.54 and 4 at 2.62 Å) and 4 Ag at 3.28 Å [distorted icosahedron]", "Zn2": "8 Zn (4 at 2.49 and 4 at 2.66 Å) and 4 Sc at 3.28 Å", "Zn3": "9 Zn at 2.54 to 2.87 Å, 2 Ag at 2.89 Å and 1 Sc at 3.01 Å", "Zn4": "9 Zn (8 at 2.52 to 2.87 and 1 at 3.26 Å), 1 Ag at 2.81 Å and 2 Sc at 3.00 Å", "Zn5": "8 Zn at 2.43 to 2.62 Å, 2 Sc at 3.22 Å and 2 Ag at 3.39 Å [distorted icosahedron]"}, "lowest_mixture_of_other_formulas": [{"formula": "Sc2Zn17", "space_group": "R-3m", "share_of_atoms": 0.792, "formation_energy_eV_per_atom": -0.212, "structure_is_by_analogy": true}, {"formula": "Ag6Zn7", "space_group": "R-3m", "share_of_atoms": 0.108, "formation_energy_eV_per_atom": -0.052, "structure_is_from": "Alexandria"}, {"formula": "AgZn2", "space_group": "Fd-3m", "share_of_atoms": 0.1, "formation_energy_eV_per_atom": -0.048, "structure_is_by_analogy": true}], "energy_above_that_mixture_meV_per_atom": 80}, "structure": {"cell": {"a": 4.196, "b": 5.034, "c": 8.875}, "sites": [["Sc", "1a", 0, 0, 0], ["Ag", "1g", 0, 0.5, 0.5], ["Zn", "1d", 0.5, 0, 0.5], ["Zn", "1f", 0.5, 0.5, 0], ["Zn", "2q", 0, 0, 0.3396], ["Zn", "2r", 0, 0.5, 0.1838], ["Zn", "4v", 0.5, 0.2416, 0.2389]], "relaxed_in": "r²SCAN", "before_relaxation": {"source": "a calculated one from the Alexandria database", "space_group": "Pmmm", "cell": {"a": 4.298, "b": 5.085, "c": 8.948}, "sites": [["Sc", "1a", 0, 0, 0], ["Ag", "1g", 0, 0.5, 0.5], ["Zn", "1d", 0.5, 0, 0.5], ["Zn", "1f", 0.5, 0.5, 0], ["Zn", "2q", 0, 0, 0.3385], ["Zn", "2r", 0, 0.5, 0.1791], ["Zn", "4v", 0.5, 0.2423, 0.2396]]}}, "notes_on_the_results": {"notes": ["No lower state came from starting with parallel or opposed spins."]}, "run_times": {"relaxation_and_ground_state": ["The learned potential PET-MAD, first guess at the structure, which DFT may not use (12 atoms): 10 s on 4 vCPUs (AMD EPYC).", "r²SCAN single point, 9 runs (12 atoms): from 11 s (180 k-points, light settings) to 35 s (180 k-points, spin-polarised, light settings) on 4 vCPUs, summing to 2.9 min.", "r²SCAN single point, 5 runs (24 atoms, spin-polarised, light settings): from 9 s (108 k-points) to 18 s (90 k-points) on 16 vCPUs, summing to 65 s.", "r²SCAN relaxation (12 atoms, 210 k-points, 5 steps): 15 s on 16 vCPUs (Intel Xeon).", "r²SCAN single point with band energies (12 atoms, 252 k-points, bands at 228 k-points): 14 s on 16 vCPUs (Intel Xeon).", "Together these used 37 vCPU-minutes."]}}